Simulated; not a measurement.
{"formula": "La2Pd5Ga4", "space_group": "Fmmm", "property": "plasma frequency and Fermi velocity", "method": {"name": "r²SCAN", "program": "The DFT code and BoltzTraP2 26.3.1", "known_error": "In our tests on 28 metals, its plasma frequencies missed the measured ones by 13% in the median and were mostly too high, most of all in the magnets Fe and FeSn, at 1.7 and 2.6 times the measured."}, "notes": ["BoltzTraP2 interpolated the bands from 1197 irreducible k-points. The sums over the Fermi surface are at 300 K, without spin–orbit coupling. The plasma frequency is Drude's, unscreened. All electrons are taken to have one mean free path λ, which isn't calculated. Correlations that make electrons heavier are left out."], "values": {"plasma_frequency_eV": 3.02, "rms_fermi_velocity_1e5_m_per_s": 3.44, "resistivity_times_mean_free_path_1e-16_ohm_m2": 19.8, "lowest_plasma_frequency_eV": 2.77, "highest_plasma_frequency_eV": 3.29, "resistivity_times_mean_free_path_along_best_axis_1e-16_ohm_m2": 17.9, "resistivity_times_mean_free_path_along_worst_axis_1e-16_ohm_m2": 23.7}, "structure": {"cell": {"a": 5.704, "b": 9.757, "c": 15.333}, "sites": [["La", "8i", 0, 0, 0.3644], ["Pd", "4a", 0, 0, 0], ["Pd", "8e", 0.25, 0.25, 0], ["Pd", "8f", 0.25, 0.25, 0.25], ["Ga", "16m", 0, 0.1572, 0.1283]], "relaxed_in": "r²SCAN", "starting_structure": "a calculated one from the Alexandria database"}, "ground_state": {"method": "r²SCAN", "program": "dft", "energy_above_hull_meV_per_atom": 51, "magnetic_order": "none"}, "notes_on_the_results": {"notes": ["The plasma frequency is 3.29 eV along c, 2.97 along b and 2.77 along a, with a root mean square of 3.02. On their own k-mesh, these sums have 0.57 states per eV and atom at the Fermi level.", "The resistivity times λ is 17.9 × 10⁻¹⁶ Ω m² along c, 18.5 along b and 23.7 along a, with a harmonic mean of 19.8."]}, "run_times": {"this_property": ["r²SCAN single point with band energies, 8 runs (11 atoms, 245 k-points): from 14 s (bands at 72 k-points) to 42 s (bands at 599 k-points) on 16 vCPUs (AMD EPYC), summing to 3.6 min.", "BoltzTraP2, band interpolation and Boltzmann transport, 4 runs (11 atoms, 7 bands): from 4 s (72 irreducible k-points) to 12 s (1,197 irreducible k-points) on 4 vCPUs (AMD EPYC), summing to 25 s.", "Together these used 60 vCPU-minutes."]}}